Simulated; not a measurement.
{"formula": "YZrCo4", "space_group": "F-43m", "property": "relaxed structure and formation energy", "method": {"name": "r²SCAN", "program": "dft", "known_error": "On magnetic metals in our tests, it missed measured formation enthalpies by 0.08 eV per atom and volumes by 2% on average. Its competing phases and elements may have used any of our builds. Put on one zero, their energies agreed within 0.13 meV per atom in nine of ten, but about one magnetic run in fifty ended in another state."}, "notes": ["A learned potential took the relaxation's first steps, and DFT finished it. No distortion of lower symmetry was looked for, except any that an order of spins or orbitals brings, so the crystal may be unstable against one.", "The hull is built from a list of measured and predicted phases of these elements, in the same method. Most of those were relaxed by a learned potential and then loosely by DFT, which in a few left the potential's cell as it was.", "In our tests the cohesive energies of 22 transition metals missed by 0.4 eV per atom on average, and a compound carries its elements' errors in proportion.", "The states at the Fermi level are averaged over about 0.1 eV.", "The formation energy is relative to hcp Y (ferromagnetic in r²SCAN, unlike the real metal; the moments lower that metal by about 40 meV per Y atom), ω-Zr (lower in r²SCAN than its usual form) and ferromagnetic fcc Co (lower in r²SCAN than its usual form).", "Our list of phases has no other structure of this formula, so none was compared.", "r²SCAN puts the magnetic metals Cr, Fe and Co too low in energy beside many of their compounds, so one that has been made can seem unstable, most of all where that element is among its competing phases. In our tests, the formation energies of CoSb, Co₂P, Zr₂Co, HfCo₂, FeGe, FeSi and Cr₃Si lay about 0.1 to 0.2 eV per atom above measured ones, but those of Pt's alloys with Cr or Fe (CrPt₃, FePt, FePt₃ and Fe₃Pt) lay about as far below.", "r²SCAN can give a metal moments that are too large, or that the real one lacks, and can choose the wrong order."], "structure": {"cell": {"a": 7.047}, "sites": [["Y", "4a", 0, 0, 0], ["Zr", "4c", 0.25, 0.25, 0.25], ["Co", "16e", 0.6247, 0.6247, 0.6247]], "relaxed_in": "r²SCAN", "before_relaxation": {"source": "a calculated one from the Alexandria database", "space_group": "F-43m", "cell": {"a": 7.049}, "sites": [["Y", "4a", 0, 0, 0], ["Zr", "4c", 0.25, 0.25, 0.25], ["Co", "16e", 0.6247, 0.6247, 0.6247]]}}, "values": {"formation_energy_eV_per_atom": -0.121, "energy_above_hull_meV_per_atom": 77, "cohesive_energy_eV_per_atom": 4.91, "band_gap_eV": 0.0, "states_at_fermi_level_per_eV_per_atom": 0.65, "unenhanced_sommerfeld_coefficient_mJ_per_K2_per_mol_of_atoms": 1.54, "density_g_per_cm3": 7.89, "volume_Å3_per_atom": 14.58, "magnetic_order": "ferrimagnetic", "kind_of_order_is_decided_in_this_method": true, "net_moment_μB_per_formula_unit": 3.58, "dimensions_of_bonding": 3, "is_polar": false, "nearest_neighbours_Å": {"Co–Co": 2.48, "Y–Co": 2.92, "Zr–Co": 2.92}, "neighbours": {"Y": "12 Co at 2.92 Å and 4 Zr at 3.05 Å", "Zr": "12 Co at 2.92 Å and 4 Y at 3.05 Å", "Co": "6 Co (3 at 2.48 and 3 at 2.50 Å), 3 Zr at 2.92 Å and 3 Y at 2.92 Å [icosahedron]"}, "lowest_mixture_of_other_formulas": [{"formula": "Y3Co8", "space_group": "Im-3m", "share_of_atoms": 0.611, "formation_energy_eV_per_atom": -0.14, "structure_is_by_analogy": true}, {"formula": "ZrCo", "space_group": "Pm-3m", "share_of_atoms": 0.294, "formation_energy_eV_per_atom": -0.318, "structure_is_from": "the Materials Project"}, {"formula": "Zr6Co23", "space_group": "Fm-3m", "share_of_atoms": 0.095, "formation_energy_eV_per_atom": -0.195, "structure_is_from": "the Materials Project"}], "energy_above_that_mixture_meV_per_atom": 77}, "run_times": {"relaxation_and_ground_state": ["The learned potential PET-OMat, first guess at the structure, which DFT may not use (6 atoms): 9 s on 4 vCPUs (AMD EPYC).", "r²SCAN single point (6 atoms, 5×5×5 k-mesh, spin-polarised): 13 s on 4 vCPUs (AMD EPYC).", "r²SCAN relaxation (6 atoms, 432 k-points, spin-polarised, 5 steps): 16 s on 4 vCPUs (AMD EPYC).", "r²SCAN relaxation, 3 runs (spin-polarised): from 10 s (6 atoms, 432 k-points, 2 steps) to 27 s (12 atoms, 256 k-points, 8 steps) on 16 vCPUs (AMD EPYC), summing to 59 s.", "r²SCAN single point, 11 runs: from 7 s (6 atoms, 8×8×8 k-mesh, light settings) to 34 s (12 atoms, 256 k-points, spin-polarised, light settings) on 4 vCPUs (AMD EPYC), summing to 4.0 min.", "r²SCAN single point, 3 runs (12 atoms, spin-polarised): from 7 s to 18 s (both of those: 256 k-points, light settings) on 16 vCPUs (AMD EPYC), summing to 40 s.", "r²SCAN single point with band energies (6 atoms, 1,024 k-points, bands at 96 k-points, spin-polarised): 25 s on 4 vCPUs (AMD EPYC).", "Together these used 47 vCPU-minutes."]}}